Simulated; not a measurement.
{"formula": "Cs2KCoF6", "space_group": "Immm", "property": "Bader charges", "method": {"name": "r²SCAN+U (U = 2.3 eV on Co), with Bader's analysis of the density", "program": "our DFT code", "known_error": "In our tests on over 100 crystals, our DFT code's and VASP's mean charges of an element differed by 0.01 e in the median, and by about 0.3 e at most, in perchlorates, where our DFT code's match a calculation with all the electrons."}, "notes": ["A Bader charge is not an oxidation state: in a salt it's usually smaller, and in an alloy it also counts how the atoms share the space.", "Our own script averages the atoms' charges, and gives any maximum of the density on a bond between two like atoms of a non-metal or metalloid to those atoms.", "The remaining notes are on the crystal's structure and ground state.", "In our tests on five chlorides and bromides, the gap in r²SCAN with a U was up to 1.5 eV too narrow. We have tested no fluoride, whose gap may be several eV too narrow.", "r²SCAN+U can choose the wrong magnetic order, or give one to a crystal that really has none.", "With a U, an order of the d orbitals can distort a crystal far more than it really does."], "caution": "The crystal's structure or ground state is in some doubt; see the notes after the results.", "structure": {"cell": {"a": 6.325, "b": 6.371, "c": 9.047}, "sites": [["Cs", "4i", 0, 0, 0.2508], ["K", "2b", 0, 0.5, 0.5], ["Co", "2d", 0.5, 0, 0.5], ["F", "4j", 0.5, 0, 0.2841], ["F", "8n", 0.211, 0.2843, 0]], "relaxed_in": "r²SCAN+U (U = 2.3 eV on Co)", "starting_structure": "a calculated one from the Materials Project"}, "values": {"mean_charges_e": {"Cs": 0.92, "K": 0.89, "Co": 1.99, "F": -0.79}, "mean_basin_volumes_Å3": {"Cs": 33.4, "K": 17.9, "Co": 7.2, "F": 15.1}}, "ground_state": {"method": "r²SCAN+U", "program": "our DFT code", "energy_above_hull_meV_per_atom": 0, "magnetic_order": "antiferromagnetic", "kind_of_order_is_decided_in_this_method": false}, "notes_on_the_results": {"notes": ["The remaining notes are on the crystal's structure and ground state.", "The crystal's structure is within 0.1 Å of space group Fm-3m.", "The crystal's relaxation began in space group Fm-3m with 10 atoms in the primitive cell, and didn't keep that symmetry.", "The magnetic order is undecided, since the lowest states are too close to rank with confidence."]}, "run_times": {"this_property": ["Our DFT code, r²SCAN+U single point with Bader charges (20 atoms, 108 k-points, spin-polarised): 37 s on 16 vCPUs (AMD EPYC)."]}}